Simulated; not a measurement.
{"formula": "CrTiF6", "space_group": "C2/m", "property": "refractive index and optical absorption", "method": {"name": "r²SCAN+U by independent particles, moved to HSE06's gap, without excitons, local fields, phonons or spin–orbit coupling", "program": "dft", "known_error": "We have no test on magnets, and in our tests on 54 other crystals with direct gaps over 1.2 eV, it missed the refractive index measured below the gap by 3% on average."}, "notes": ["In a magnet one shift for all transitions is crude, and those within an ion's own shell, which colour many such crystals, are missing.", "HSE06 can hold up moments and open a false gap in a compound that is really a metal, as many with one d electron or a mixed valence are.", "The onsets share the error of HSE06's gap. In our tests on 44 magnetic insulators of 3d metals, HSE06 missed the measured gap, mostly an edge of absorption, by 0.7 eV on average, and was usually too wide.", "Coordinates of k are in the reciprocal axes of the conventional cell.", "The remaining notes are on the crystal's structure and ground state.", "In our tests on five chlorides and bromides, the gap in r²SCAN with a U was up to 1.5 eV too narrow. We have tested no fluoride, whose gap may be several eV too narrow.", "r²SCAN+U can choose the wrong magnetic order, or give one to a crystal that really has none."], "caution": "The crystal's structure or ground state is in some doubt; see the notes after the results.", "structure": {"cell": {"a": 9.042, "b": 5.544, "c": 5.129, "beta": 125}, "sites": [["Cr", "2a", 0, 0, 0], ["Ti", "2d", 0, 0.5, 0.5], ["F", "4i", 0.2446, 0, 0.3665], ["F", "8j", 0.0582, 0.2441, 0.8089]], "relaxed_in": "r²SCAN+U (U = 1 eV on Cr and 1.4 eV on Ti)", "starting_structure": "a calculated one from the Alexandria database"}, "values": {"refractive_index_at_long_wavelengths": 1.61, "electronic_permittivity": 2.58, "refractive_index_at_589_nm": 1.68, "refractive_index_at_589_nm_by_polarisation": {"along c": 1.63, "along b": 1.65, "perpendicular to the bc plane": 1.74}, "birefringence_at_long_wavelengths": 0.066, "birefringence_at_589_nm": 0.113, "abbe_number": null, "onset_of_direct_absorption_at_1_per_μm_eV": 2.68, "onset_above_band_gap_eV": 0.2, "onset_of_direct_absorption_at_10_per_μm_eV": 2.98, "direct_absorption_at_589_nm_per_μm": 0, "efficiency_of_an_ideal_solar_cell_0.5_μm_thick_by_direct_absorption_percent": 8.4}, "ground_state": {"method": "r²SCAN+U", "program": "dft", "energy_above_hull_meV_per_atom": 3, "magnetic_order": "ferromagnetic", "kind_of_order_is_decided_in_this_method": false}, "notes_on_the_results": {"notes": ["Every transition is moved up by 1.24 eV, which makes the least direct gap 2.51 eV, as in HSE06. The band gap in HSE06 is 2.48 eV, and without phonons nothing is absorbed between the two.", "The transition across r²SCAN+U's least direct gap, at a point near k = (0.57, 0, 0.01), is forbidden or nearly so: its Kane energy 2|p|²/m is under 0.01 eV. No transition at that point up to 3.0 eV higher has a mean Kane energy of 1 eV.", "Some polarisation reaches 1 per μm at 2.63 eV, and at 2.84 eV all of them do, a spread of 0.21 eV. The first polarisation lies along b and the last perpendicular to the bc plane, 90° apart.", "Up to 10 eV, the mean ε₂, smoothed by 0.1 eV, has peaks of 2.2 at 3.2 eV, 0.89 at 5.7 eV, 2.6 at 8.9 eV and 2.8 at 9.4 eV.", "The mean index rises by 0.1144 from 656 to 486 nm, for an Abbe number of 5.9, which doesn't count, since the crystal absorbs at or near those wavelengths.", "Sunlight (AM1.5G) offers 6.5 mA/cm² above the band gap of 2.48 eV, of which a film 500 nm thick on a mirror, with no reflection at its front, absorbs 4.2. With only the radiative loss of a perfect absorber with that gap, a film's efficiency would be 8.4%.", "The remaining notes are on the crystal's structure and ground state.", "Started from a learned potential's guess instead, DFT relaxes the crystal into another form, with space group P-1 and 12.51 Å³ per atom, which is 5 meV per atom lower, and which the energy above the hull doesn't count."]}, "run_times": {"this_property": ["HSE06 single point with band energies (8 atoms, 4×4×4 k-mesh, bands at 2 k-points, spin-polarised): 23 s on 16 vCPUs (AMD EPYC).", "r²SCAN+U single point with independent-particle optics (8 atoms, 384 k-points, 192-point k-mesh for the optics, 70 bands, k·p interpolation between the k-points, spin-polarised): 29 s on 16 vCPUs (AMD EPYC).", "r²SCAN+U single point with independent-particle optics (8 atoms, 384 k-points, 1 k-point for the optics, 21 empty bands, spin-polarised): 24 s on 16 vCPUs (AMD EPYC).", "Together these used 20 vCPU-minutes."]}}